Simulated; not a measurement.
{"formula": "Tl2MnCrF6", "space_group": "I4/mmm", "property": "effective masses", "method": {"name": "r²SCAN+U without spin–orbit coupling or phonons, as the bare bands' conductivity masses, averaged over each edge's carriers at 300 K", "program": "The DFT code and BoltzTraP2 26.3.1"}, "notes": ["A carrier's mass is the harmonic mean over directions.", "The distance to the next band is the least at one k-point, among the states within 0.1 eV of the edge.", "Spin–orbit coupling on its heavy atoms can change the masses markedly.", "The moments are held in their order, which a real crystal may have lost at 300 K. Another order, even of nearly the same energy, can halve or double a heavy mass.", "Values are capped at 50 mₑ. A heavier mass is only rough, and the interpolation's noise can make it far too light.", "These masses can depend strongly on the U, and with the same U two codes differed by a quarter in one of our tests. Real carriers in such a crystal may hop as small polarons, which are left out.", "The remaining notes are on the crystal's structure and ground state.", "In our tests on five chlorides and bromides, the gap in r²SCAN with a U was up to 1.5 eV too narrow. We have tested no fluoride, whose gap may be several eV too narrow.", "With spin–orbit coupling a gap in r²SCAN+U is usually too narrow, so it needn't be nearer the real one than the gap without.", "r²SCAN+U can choose the wrong magnetic order, or give one to a crystal that really has none."], "caution": "Some of these results are doubtful; see the notes after them.", "values": {"electron_mass_mₑ": 0.48, "electron_masses_by_direction_mₑ": {"in the ab plane": 0.4, "along c": 0.77}, "electron_density_of_states_mass_mₑ": 0.49, "effective_density_of_conduction_states_at_300_K_per_cm3": 8.5e+18, "distance_to_the_next_conduction_band_of_its_spin_eV": 0.52, "hole_mass_mₑ": 9.4, "hole_masses_by_direction_mₑ": {"in the ab plane": "over 50", "along c": 3.3}, "hole_density_of_states_mass_mₑ": 15, "effective_density_of_valence_states_at_300_K_per_cm3": 1.4e+21, "distance_to_the_next_valence_band_of_its_spin_eV": 0.87}, "structure": {"cell": {"a": 5.837, "c": 9.017}, "sites": [["Tl", "4d", 0, 0.5, 0.25], ["Mn", "2a", 0, 0, 0], ["Cr", "2b", 0, 0, 0.5], ["F", "4e", 0, 0, 0.2301], ["F", "8h", 0.2587, 0.2587, 0]], "relaxed_in": "r²SCAN+U (U = 1.7 eV on Mn and 1 eV on Cr)", "starting_structure": "a calculated one from the Alexandria database"}, "ground_state": {"method": "r²SCAN+U", "program": "dft", "energy_above_hull_meV_per_atom": 25, "magnetic_order": "antiferromagnetic"}, "notes_on_the_results": {"notes": ["Holes: 150 mₑ in the ab plane and 3.29 along c, with a harmonic mean of 9.45. Their density-of-states mass, with all bands and valleys, is 14.7 mₑ. At the edge's own wavevector, the next band of its spin lies 0.98 eV lower. Among the states within 0.1 eV of the edge, that vertical distance falls to about 0.87 eV.", "The gap of these bands, 1.33 eV, is well under HSE06's, 2.56, but HSE06 can overstate the gaps of such compounds, so either may be the nearer.", "The magnetic cell is twice as large as the crystal's primitive cell. That folds the bands, so the next band can be the same one, brought from another wavevector."], "on_the_method": {"known_error": "We have no test on magnets or on bands as narrow as its holes', whose masses depend strongly on the functional and the U, and whose real carriers often hop as small polarons."}}, "run_times": {"this_property": ["r²SCAN+U single point with band energies, 5 runs (20 atoms, 128 k-points, spin-polarised): from 15 s (bands at 30 k-points) to 60 s (bands at 320 k-points) on 16 vCPUs (Intel Xeon), summing to 3.3 min.", "BoltzTraP2, band interpolation and Boltzmann transport (20 atoms, 4 bands, 248 irreducible k-points): 3 s on 4 vCPUs (AMD EPYC).", "Together these used 53 vCPU-minutes."]}}